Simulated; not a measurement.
{"formula": "Mg10PtBi4", "space_group": "I4/m", "property": "band gap under pressure", "method": {"name": "r²SCAN+rVV10, from cells of slightly less and more volume with the shape and atoms relaxed, at 0 K", "program": "dft", "known_error": "In our tests of r²SCAN on nine mostly stiff crystals without moments, the gap's dE/d ln V was on average 1.0 eV from the measured one and its dE/dP 7 meV per GPa, though a soft crystal's error per GPa can be many times that."}, "notes": ["The remaining notes are on the crystal's structure and ground state.", "The ground state's two gaps alone don't show whether spin–orbit coupling has inverted the bands.", "Without spin–orbit coupling, the gap in r²SCAN+rVV10 of a compound of Pb, Bi or Po can be far wider than the real one, as it is in PbTe and Bi₂Te₃.", "With spin–orbit coupling a gap in r²SCAN+rVV10 is usually too narrow, unless the bands are inverted, so it needn't be nearer the real one than the gap without."], "caution": "Some of these results are doubtful; see the notes after them.", "structure": {"cell": {"a": 10.773, "c": 6.84}, "sites": [["Mg", "4d", 0, 0.5, 0.25], ["Mg", "16i", 0.0894, 0.1776, 0.2209], ["Pt", "2a", 0, 0, 0], ["Bi", "8h", 0.1989, 0.4014, 0]], "relaxed_in": "r²SCAN+rVV10", "starting_structure": "a calculated one from the Alexandria database"}, "values": {"gap_slope_with_pressure_meV_per_GPa": 63.6, "gap_slope_with_log_volume_eV": -2.71, "least_direct_gap_slope_with_log_volume_eV": -3.18, "hydrostatic_bulk_modulus_GPa": 42.6}, "ground_state": {"method": "r²SCAN+rVV10", "program": "dft", "energy_above_hull_meV_per_atom": 0, "band_gap_eV": 0.54, "band_gap_with_spin_orbit_eV": 0.18, "magnetic_order": "none"}, "notes_on_the_results": {"notes": ["With 2% less and more volume (steps of 0.02 in ln V), and the shape and atoms relaxed, the pressure changes by +0.89 and −0.82 GPa, which is a bulk modulus of 42.6 GPa. Each 1% of volume changes a by 0.33% and c by 0.34%.", "The r²SCAN+rVV10 gap changes by +55 meV when squeezed and by −53 meV when stretched, so dE/d ln V is −2.71 eV and dE/dP is 63.6 meV per GPa.", "The least direct gap changes by +65 meV when squeezed and by −62 meV when stretched, so its dE/d ln V is −3.18 eV and its dE/dP is 74.5 meV per GPa.", "Spin–orbit coupling more than halves the gap in r²SCAN+rVV10, so these values, which leave it out, may be far off."]}, "run_times": {"this_property": ["r²SCAN+rVV10 relaxation in a fixed cell, 5 runs (15 atoms, 96 k-points): from 13 s (3 steps) to 25 s (2 steps) on 16 vCPUs (Intel Xeon), summing to 88 s.", "r²SCAN+rVV10 single point with band energies, 3 runs (15 atoms, 81 k-points, bands at 34 k-points): 7 to 10 s each on 16 vCPUs (Intel Xeon), summing to 25 s.", "Together these used 30 vCPU-minutes."]}}